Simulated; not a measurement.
{"formula": "CdCr2Se4", "space_group": "Fd-3m", "property": "relaxed structure and ground state", "method": {"name": "r²SCAN+D3", "program": "dft", "in_general": "The crystal is relaxed with density functional theory in a plane-wave PAW code, using r²SCAN+D3, with spin. That is r²SCAN, a meta-GGA functional, with the D3(BJ) correction for dispersion forces. DFT starts from a learned potential's guess (PET-MAD or PET-OMat) where that lies near the starting structure, and from the starting structure too where the guess goes far. A few collinear magnetic orders are tried wherever a moment survives, and the relaxation keeps the starting symmetry unless such an order lowers it. All this is at 0 K, for perfectly ordered crystals, without zero-point energy, spin–orbit coupling or a Hubbard U. D3 adds an attraction between pairs of atoms, whose strength goes by their elements and their numbers of neighbours. It is used with Becke–Johnson damping and without its three-body term. D4 has one, but its pair terms differ too, since they depend on charges and have other fitted numbers. In the binding between layers, chains or molecules, that difference outweighed the triples in about half of 38 crystals that we compared. For some elements the pairs' strength can change abruptly with the number of neighbours, which put steps of up to 75 meV per atom in the energies of their measured crystals as we scaled the cells. Such steps turned up with Cr, Mn, Fe, Co, Ni, Ge, Mo, Tc, Ru, Pd, In, Sn, W, Re, Tl and Pb, though seldom with some of them."}, "notes": ["The dispersion term of r²SCAN+D3 can change abruptly with an atom's number of neighbours. As we scaled measured crystals' cells, this put steps of up to 53 meV per atom in the energies of some with Cr. We didn't check this crystal or its elements' references for such a step. One could make its cell and energy wrong."], "caution": "Some of these results are doubtful; see the notes after them.", "structure": {"origin_choice": 2, "cell": {"a": 10.743}, "sites": [["Cd", "8a", 0.125, 0.125, 0.125], ["Cr", "16d", 0.5, 0.5, 0.5], ["Se", "32e", 0.2644, 0.2644, 0.2644]], "relaxed_in": "r²SCAN+D3", "starting_structure": "a measured one from the Crystallography Open Database", "before_relaxation": {"space_group": "Fd-3m", "origin_choice": 2, "cell": {"a": 10.74}, "sites": [["Cd", "8a", 0.125, 0.125, 0.125], ["Cr", "16d", 0.5, 0.5, 0.5], ["Se", "32e", 0.2644, 0.2644, 0.2644]]}}, "values": {"volume_Å3_per_atom": 22.14, "density_g_per_cm3": 5.7, "formation_energy_eV_per_atom": -0.862, "band_gap_eV": 0.92, "least_direct_gap_eV": 1.04, "magnetic_order": "ferromagnetic", "net_spin_moment_μB_per_formula_unit": 6.0, "largest_atomic_spin_moment_μB": 2.93}, "measured": ["Measured at an unlisted temperature: a = 10.740 Å (Raccah et al., Journal of Applied Physics, 1966; COD 9012053). The relaxed volume is 0.1% larger. In the measured cell, the relaxed fractional coordinates put every atom within 0.01 Å of its measured place."], "notes_on_the_results": {"notes": ["Relaxed CdCr₂Se₄: space group Fd-3m, 14 atoms in the primitive cell, 22.14 Å³ per atom, 5.70 g/cm³", "Neighbours: Cd has 4 Se at 2.59 Å [CdSe₄ tetrahedron]. Cr has 6 Se at 2.54 Å [CrSe₆ octahedron, angles 83 to 97°]. Se has 3 Cr at 2.54 Å and 1 Cd at 2.59 Å. The shortest Cr–Cr distance is 3.80 Å.", "Formation energy: −0.862 eV per atom, from hcp Cd (space group P6_3/mmc), antiferromagnetic bcc Cr (space group Im-3m) and trigonal Se (space group P3_121).", "D3's coefficients for Cr aren't steady in this crystal. As its lengths go from 85% to 102%, their change moves D3's energy by 50 meV per atom, by the program s-dftd3. In our tests of HSE06+D3, crystals in which it moved by over 8 meV per atom typically came out 2% larger in volume than in r²SCAN+rVV10, and others 3% smaller. So this cell and its energy may be false.", "Magnetism: ferromagnetic, with a net moment of 6.00 μB per formula unit (μ₀M = 0.451 T). The moments within atomic spheres, whose radii are about 0.4 of each atom's shortest bond and so grow with it, are Cr 2.93, Se −0.10 μB.", "This is the lowest state found from six collinear starts. On the structure relaxed from parallel spins, rougher runs with fewer k-points give the states these energies in meV per Cr, by the share of Cr–Cr pairs that are opposed: parallel, 0; 1/4 at 3.80 Å and half at 6.58 Å, +17.1; 1/3 at 3.80 Å and 2/3 at 6.58 Å, +22; 2/3 at 3.80 Å and 1/3 at 6.58 Å, +51. With each relaxed and with the full k-points, the best other state lies 16.7 meV per Cr higher. The list leaves out further states, from +59 up.", "Band gap (r²SCAN+D3): 0.92 eV, indirect, from Γ to a point near k = (0.86, 0, 0). Both edges belong to the majority spin. The least direct gap within one spin is 1.04 eV, at Γ. Here k is in the reciprocal axes of the conventional cell."], "on_the_method": {"caveats": ["D3's coefficients for Cr aren't steady in this crystal. As its lengths go from 85% to 102%, their change moves D3's energy by 50 meV per atom, by the program s-dftd3. In our tests of HSE06+D3, crystals in which it moved by over 8 meV per atom typically came out 2% larger in volume than in r²SCAN+rVV10, and others 3% smaller. So this cell and its energy may be false.", "D3's coefficients change steeply with this crystal's size, which may have given it a false cell, energy, modulus or magnetic order."]}}, "run_times": {"this_calculation": ["r²SCAN+D3 single point, 8 runs: from 24 s (14 atoms, 4×4×4 k-mesh, light settings) to 3.2 min (28 atoms, 32 k-points, spin-polarised, light settings) on 4 vCPUs (Intel Xeon), summing to 11 min.", "r²SCAN+D3 single point, 2 runs (28 atoms, spin-polarised): 39 s (32 k-points, light settings) and 40 s (64 k-points) on 16 vCPUs.", "r²SCAN+D3 relaxation, 2 runs (spin-polarised, 4 steps): 59 s (14 atoms, 4×4×4 k-mesh) and 2.2 min (28 atoms, 64 k-points) on 16 vCPUs (Intel Xeon).", "r²SCAN+D3 single point with band energies (14 atoms, 128 k-points, bands at 32 k-points, spin-polarised): 17 s on 16 vCPUs (AMD EPYC).", "r²SCAN+D3 single point with band energies (14 atoms, 128 k-points, bands at 12 k-points, spin-polarised): 75 s on 4 vCPUs (Intel Xeon).", "s-dftd3, D3 dispersion energies at several volumes (14 atoms): 1 s on 4 vCPUs (AMD EPYC).", "Together these used 2.1 vCPU-hours."]}}